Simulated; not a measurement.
{"formula": "K11LiMn4O16", "space_group": "I-42m", "property": "dielectric response", "method": {"name": "r²SCAN+U (U = 1.7 eV on Mn) finite displacements for the vibrations and the Born charges, by forces and Berry phases, and HSE06 perturbation theory for the electronic permittivity, at 0 K, in its magnetic order and averaged over that order's domains", "program": "dft", "known_error": "In our tests of this method on magnetic insulators in which HSE06 gave a value, most of them with a U, the electronic permittivity was typically 5% from the measured one (12 crystals, whose mean errors reached 10%), and the static one typically 7% (15, many measured at room temperature, whose mean errors reached 21%)."}, "notes": ["Perturbation theory here doesn't take r²SCAN with spin, so the electronic permittivity is HSE06's, on the same structure.", "The indices and the reflectance, at normal incidence, hold well below the gap and above the vibrations, and the polarisability is by Clausius and Mossotti's relation. A single permittivity is a mean over directions, and the single index and the reflectance follow from the mean electronic permittivity. The principal indices are listed lowest first, and the birefringence is their spread.", "Tensors have x along a and y in the plane of a and b, and a Born tensor is that of the atom at its site's listed position, with a row for each direction of the field. An element's sites are numbered in the structure's order.", "The listed frequencies are harmonic, at Γ and transverse, with each degenerate set given once, and a negative one is imaginary. Stability away from Γ wasn't calculated.", "The remaining notes are on the crystal's structure and ground state.", "In our tests on oxides, the gap in r²SCAN with a U missed measured ones by 0.5 eV on average, and was about as often too wide as too narrow.", "r²SCAN+U can choose the wrong magnetic order, or give one to a crystal that really has none."], "caution": "Some of these results are doubtful; see the notes after them.", "structure": {"cell": {"a": 7.876, "c": 17.187}, "sites": [["K", "2a", 0, 0, 0], ["K", "4c", 0, 0.5, 0], ["K", "4d", 0, 0.5, 0.25], ["K", "4e", 0, 0, 0.2123], ["K", "8i", 0.197, 0.197, 0.3776], ["Li", "2b", 0, 0, 0.5], ["Mn", "8i", 0.2415, 0.2415, 0.1254], ["O", "8i", 0.1428, 0.1428, 0.5612], ["O", "8i", 0.21, 0.21, 0.7189], ["O", "16j", 0.0315, 0.2769, 0.1129]], "relaxed_in": "r²SCAN+U (U = 1.7 eV on Mn)", "starting_structure": "a measured one from the Crystallography Open Database"}, "values": {"static_permittivity": null, "electronic_permittivity": 2.76, "ionic_permittivity": null, "refractive_index": 1.66, "principal_refractive_indices": [1.659, 1.661, 1.661], "birefringence": 0.002, "reflectance_below_the_gap": 0.062, "electronic_polarisability_Å3_per_formula_unit": 47.0, "static_permittivity_tensor": null, "electronic_permittivity_tensor": [[2.76, 0, 0], [0, 2.76, 0], [0, 0, 2.75]], "born_charges_e": [{"site": "K1", "mean": 1.13, "tensor": [[1.01, 0, 0], [0, 1.01, 0], [0, 0, 1.38]]}, {"site": "K2", "mean": 1.18, "tensor": [[0.92, 0, 0], [0, 1.28, 0], [0, 0, 1.35]]}, {"site": "K3", "mean": 1.13, "tensor": [[1.15, -0.05, 0], [0.05, 1.15, 0], [0, 0, 1.09]]}, {"site": "K4", "mean": 1.11, "tensor": [[1.13, 0.09, 0], [0.09, 1.13, 0], [0, 0, 1.06]]}, {"site": "K5", "mean": 1.32, "tensor": [[1.4, 0.04, 0.02], [0.04, 1.4, 0.02], [-0.08, -0.08, 1.16]]}, {"site": "Li", "mean": 1.44, "tensor": [[1.43, 0, 0], [0, 1.43, 0], [0, 0, 1.47]]}, {"site": "Mn", "mean": 2.96, "tensor": [[2.95, 0.1, -0.02], [0.1, 2.95, -0.02], [-0.17, -0.17, 2.97]]}, {"site": "O1", "mean": -1.77, "tensor": [[-1.7, -0.56, -0.65], [-0.56, -1.7, -0.65], [-0.74, -0.74, -1.91]]}, {"site": "O2", "mean": -1.6, "tensor": [[-1.16, -0.08, 0.49], [-0.08, -1.16, 0.49], [0.36, 0.36, -2.48]]}, {"site": "O3", "mean": -1.63, "tensor": [[-2.66, 0.33, -0.22], [0.23, -1.13, 0.05], [-0.16, 0.08, -1.11]]}], "infrared_active_frequencies_cm-1": [-30, 22, 58, 69, 86, 96, 104, 108, 115, 118, 122, 125, 129, 130, 131, 143, 145, 159, 180, 180, 187, 204, 209, 302, 318, 324, 326, 335, 337, 348, 368, 454, 469, 766, 780, 785, 801, 804, 821, 821], "permittivity_that_each_adds": null, "other_optical_frequencies_cm-1": [42, 66, 80, 89, 97, 100, 117, 121, 124, 132, 133, 147, 165, 176, 199, 214, 313, 322, 325, 344, 353, 353, 380, 780, 792, 794, 815, 864], "highest_polar_longitudinal_frequency_cm-1": 857}, "ground_state": {"method": "r²SCAN+U", "program": "dft", "energy_above_hull_meV_per_atom": 7, "magnetic_order": "antiferromagnetic", "kind_of_order_is_decided_in_this_method": false}, "notes_on_the_results": {"notes": ["The static permittivity is too unsure to count as a result. A vibration at Γ is imaginary, at 30i cm⁻¹, so in r²SCAN+U the crystal would distort, unless zero-point motion or heat holds it. The ions' response holds only at a minimum. Moving the atoms along the vibration at 30i cm⁻¹ would lower the space group to Cm or C2, or further, depending on how its components are combined. From the electrons and the real vibrations alone, the static permittivity would be 14.6 in the plane of a and b and 13.7 along c, with a mean of 14.3. That leaves out a polar vibration that came out imaginary or at zero, so a real crystal's value may be far higher for a field along that vibration's dipole.", "The lowest optical vibration's kinetic energy is 69% O and 24% K, and the highest one's 78% O and 22% Mn.", "By site, the lowest vibration's kinetic energy is 41% O1, 24% O2 and 13% K5.", "For comparison, the crystal was relaxed again and calculated wholly in PBEsol, with a U of 3.9 eV on Mn. Its volume there is 0.8% smaller. Its gap on the k-mesh is then 2.02 eV. That gives a mean electronic permittivity of 3.08 and no firm static one, with the lowest vibration at 39i cm⁻¹. That relaxation, and any run in PBEsol with phonons or Berry phases, count in this record's times, but not in its values.", "The remaining notes are on the crystal's structure and ground state.", "The magnetic order is undecided, since the lowest states are too close to rank with confidence.", "The gap depends on the order: in r²SCAN+U and on the same k-points, another state, with a net moment of 4.0 μB per formula unit, has a gap that is 0.13 eV narrower."]}, "run_times": {"this_property": ["r²SCAN+U finite-difference Γ-point phonons with their ground state (32 atoms, 32 k-points, spin-polarised): 59 min on 16 vCPUs (Intel Xeon).", "r²SCAN+U single point with Berry-phase polarisation, 51 runs (32 atoms, 4×4×4 k-mesh, spin-polarised): 41 s to 2.0 min each on 16 vCPUs, summing to 70 min.", "HSE06 single point (32 atoms, 9 k-points, spin-polarised): 8.4 min on 16 vCPUs (Intel Xeon).", "HSE06 DFPT permittivity and Born charges with their ground state (32 atoms, 9 k-points, further k-points of its own for the field's response, spin-polarised): 14 min on 32 vCPUs (Intel Xeon).", "PBEsol+U single point, 2 runs (32 atoms, 16 k-points, spin-polarised): 29 to 47 s each on 4 vCPUs (Intel Xeon).", "PBEsol+U single point (32 atoms, 75 k-points, spin-polarised): 49 s on 16 vCPUs (Intel Xeon).", "PBEsol+U search for the lowest filling of the orbitals (32 atoms, 9 k-points, spin-polarised, light settings): 42 s on 4 vCPUs (Intel Xeon).", "PBEsol+U relaxation (32 atoms, 16 k-points, spin-polarised, 5 steps): 22 s on 16 vCPUs (Intel Xeon).", "PBEsol+U single point with band energies, 3 runs (32 atoms, 75 k-points, spin-polarised): from 38 s (bands at 17 k-points) to 1.8 min (bands at 86 k-points) on 16 vCPUs (Intel Xeon), summing to 3.9 min.", "PBEsol+U DFPT Γ-point phonons, permittivity and Born charges with their ground state (32 atoms, 32 k-points, further k-points of its own for the field's response, spin-polarised): 5.5 min on 16 vCPUs (Intel Xeon).", "Together these used 47 vCPU-hours."]}}